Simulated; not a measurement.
{"material": "amorphous SiO₂/largely crystalline HfO₂ with an oxide layer of Ti, at 10.9×10¹⁴ cations/cm²", "family": "thinner and thicker dipole layers between amorphous silica and largely crystalline hafnia", "design": {"dopant": "Ti", "codopant": null, "share": 50, "cations": 12}, "added_cations_1e14_per_cm2": {"Ti": 10.88}, "method": "Learned potentials made this structure. NEP89 quenched the two films, and PET-MAD relaxed them, and then, with every mass set to 25 u, melted the middle of the stack at 5000 K, held it at 3200 K for 4.5 ps, cooled it to 1400 K in 9 ps and then to 100 K, and relaxed it. r²SCAN at 500 eV (PAW, Γ point, dipole correction) then relaxed it for up to 12 steps, towards 0.12 eV/Å. Atoms tagged 0 stayed where the potentials put them, and those tagged 2 moved as one body. The undoped stacks' and crystalline oxides' values were calculated beforehand in the DFT code, with the same PAW files. A threshold shift is the vacuum step of a blank, which is the same stack with a layer of HfO₂, less this stack's. The blank's layer has as many cations as this one. What HSE06 adds to the blank is taken from a blank with eight. No cell was tested for whether bonds still join the silica to the hafnia.", "check_against_measurements": "At this dose the method failed its check. With La, Al and Y, mean shifts from the blank were 0.37 V off, where predicting no shift gives 0.29, though the three came out in the measured order. From the stack with no layer, which wasn't the check's zero, they were 0.20 V off. The measured values were interpolated or scaled from other doses, and the other elements and quantities are unchecked at this one. Measured with Ti alone, in other stacks: about +0.25 V for 1 nm of its oxide (Maeng et al., Applied Physics Letters 96, 082905, 2010).", "limits": "There is no silicon channel, gate metal or fixed charge, and the layer was put at the interface by hand. The potentials have no explicit long-range electrostatics. PET-MAD's energies favour large dipoles more than r²SCAN's do, so it probably exaggerates differences between layers. The slab's free faces can set its gap. The melt's height is fixed by an assumed volume for each oxide, which the added thickness mostly repeats.", "note": "This is one small glass. Its step scatters from glass to glass by 0.6 to 1.2 V, depending on the layer, so only the mean of many is a prediction. A state's shares are as the DFT code divides it among the atoms, and another division would give other shares.", "zero_of_the_shifts": "The blank only adds HfO₂ to HfO₂, which should shift nothing, yet its vacuum step lies 0.41 ± 0.05 V from that of the stack with no layer, for an unknown cause. So the zero of these shifts is unsure by about that much, and those from the blank were mostly more negative than the measured ones. This layer's mean shift is negative from the blank and positive from the stack with no layer, so the calculation doesn't show which way it moves a threshold.", "threshold_shift_of_all_cells_V": {"mean": -0.198, "standard_error": 0.073, "cells": 126, "mean_from_the_stack_with_no_layer": 0.211}, "r2SCAN": {"vacuum_step_hafnia_less_silica_eV": -1.514, "slab_gap_eV": 3.095, "highest_filled_state_shares": {"Si": 0.0, "O": 0.95, "Hf": 0.05, "Ti": 0.0}, "lowest_empty_state_shares": {"Si": 0.0, "O": 0.19, "Hf": 0.01, "Ti": 0.79}, "threshold_shift_V": -0.001, "largest_force_left_eV_per_angstrom": 0.103, "dopants": {"Ti": {"effective_coordination_number": 4.83, "oxygen_bond_angstrom": 1.904, "share_of_its_oxygens_on_Si": 0.42, "share_of_its_oxygens_on_Hf": 0.32}}, "Si_O_Si_bridges": 39, "oxygens_on_one_Si": 18, "O_O_bonds": 0}, "structure_from_the_learned_potentials": {"cell_angstrom": [10.5, 10.5, 30.0], "elements": "Si Si O O O Si O Si Si O O Si O O Si O O O O O O Si O O Si Si Si Si O O O Si O O O O Si O Si O O O O O Si O O O Si O O Si O Si O O Si O O O Si O Si O O O O O Si O Si O Hf O Hf O O O O O O O O O Hf Hf Hf Hf O O O O O O O Hf Hf Hf O O O O O Hf Hf O O O O Hf O Hf O O O Hf O Hf Hf O Hf O O Hf O O O O Hf Hf Hf O Hf O O O O O Hf O Hf O O O Ti O Ti O O Ti Ti O Ti O Ti O Ti O O O O Ti Ti O O O Ti O O O O O O O O O O Ti O Ti", "tags": "110100111011100001001011010000100110001000000011011111000101111100111011111111111121212121222112112221222221222212122122121212212121112121111222111111111111111111111111111111111111", "positions_angstrom": [[9.275, 6.43, 11.693], [5.734, 7.554, 9.478], [6.332, 1.3, 5.166], [4.258, 4.289, 12.56], [5.314, 8.679, 8.374], [4.929, 1.329, 6.02], [4.595, 1.845, 11.648], [7.732, 3.95, 10.538], [0.657, 1.4, 17.687], [9.841, 3.925, 6.893], [6.16, 3.768, 10.868], [5.513, 9.907, 15.785], [0.946, 3.502, 11.379], [1.359, 10.039, 5.413], [8.41, 9.022, 7.36], [3.289, 8.158, 5.593], [5.456, 6.79, 6.389], [8.158, 5.345, 11.26], [3.045, 9.826, 7.606], [9.927, 9.384, 6.931], [4.522, 6.622, 9.981], [8.284, 3.799, 7.355], [2.344, 1.487, 10.381], [6.613, 0.389, 15.01], [10.483, 0.13, 6.058], [0.958, 8.792, 15.71], [7.74, 1.018, 5.94], [6.879, 6.454, 7.084], [4.402, 2.863, 6.1], [0.426, 1.409, 6.928], [10.373, 1.115, 10.826], [3.821, 6.833, 6.372], [3.861, 0.31, 5.33], [6.211, 2.743, 13.451], [7.038, 6.274, 14.138], [8.003, 7.577, 6.755], [0.567, 2.962, 7.319], [3.082, 6.84, 7.85], [0.931, 2.248, 10.352], [7.867, 2.301, 6.927], [8.279, 9.181, 8.952], [9.19, 0.723, 5.187], [6.716, 6.516, 8.703], [3.444, 5.372, 5.746], [4.472, 10.071, 8.379], [1.948, 3.514, 6.745], [3.279, 10.184, 12.272], [4.317, 10.421, 9.917], [2.856, 9.693, 5.976], [0.568, 5.002, 19.027], [8.415, 2.671, 11.263], [3.479, 5.803, 9.049], [6.466, 8.327, 10.684], [8.956, 1.195, 11.605], [8.104, 3.951, 8.947], [0.556, 2.949, 8.938], [3.469, 4.04, 6.695], [8.137, 8.885, 14.362], [7.447, 10.14, 6.722], [9.653, 6.409, 13.308], [5.348, 3.164, 12.142], [2.08, 8.871, 14.562], [1.311, 5.07, 11.252], [0.08, 6.021, 10.847], [3.98, 4.497, 8.2], [5.157, 0.792, 7.554], [2.368, 5.298, 10.071], [7.984, 10.487, 11.126], [3.59, 0.739, 11.095], [7.414, 4.981, 6.659], [7.944, 8.995, 10.525], [8.922, 7.962, 11.3], [7.597, 6.648, 20.695], [2.82, 3.364, 17.416], [7.566, 1.284, 20.806], [4.021, 5.11, 19.376], [7.614, 0.086, 18.972], [7.661, 5.159, 19.216], [7.622, 8.03, 19.206], [9.302, 0.206, 20.915], [4.311, 2.618, 19.132], [9.424, 2.725, 21.15], [2.368, 9.691, 24.825], [5.862, 5.523, 20.916], [2.366, 3.007, 23.3], [2.366, 3.968, 19.492], [5.865, 8.256, 23.305], [9.304, 9.281, 19.414], [4.116, 6.853, 22.819], [5.861, 2.762, 21.188], [9.367, 9.687, 24.83], [7.615, 9.375, 23.013], [2.365, 1.631, 24.772], [9.391, 8.059, 21.146], [4.718, 5.627, 15.117], [4.118, 0.342, 24.397], [2.587, 9.462, 18.973], [9.298, 4.001, 19.579], [2.366, 6.881, 24.775], [0.616, 9.374, 23.01], [0.619, 6.854, 22.818], [4.982, 8.908, 14.623], [0.616, 4.124, 23.007], [5.866, 3.008, 23.3], [7.617, 0.34, 24.398], [2.364, 4.44, 24.826], [7.614, 6.855, 22.819], [10.476, 7.445, 18.837], [4.115, 1.604, 22.816], [7.616, 5.591, 24.398], [0.618, 1.603, 22.814], [9.366, 3.007, 23.299], [9.384, 5.506, 20.996], [5.867, 4.436, 24.829], [5.901, 0.126, 20.84], [4.116, 5.591, 24.401], [7.617, 1.603, 22.815], [5.892, 9.197, 19.187], [0.617, 5.59, 24.397], [9.366, 6.878, 24.773], [0.722, 1.093, 20.8], [4.116, 4.125, 23.012], [2.294, 7.972, 20.99], [9.366, 8.257, 23.304], [2.598, 0.203, 20.765], [4.119, 9.377, 23.008], [9.366, 1.627, 24.768], [2.361, 2.712, 21.104], [2.367, 8.257, 23.303], [4.263, 1.326, 20.689], [0.617, 0.342, 24.396], [5.831, 7.998, 21.097], [4.025, 6.701, 20.688], [0.695, 2.332, 19.106], [5.866, 9.685, 24.834], [9.062, 3.232, 17.666], [9.367, 4.438, 24.827], [2.224, 5.456, 20.934], [5.852, 4.159, 19.436], [5.475, 4.906, 17.381], [0.575, 6.628, 20.686], [5.867, 1.625, 24.767], [7.617, 4.125, 23.01], [5.863, 6.876, 24.775], [8.723, 0.057, 14.708], [9.769, 0.53, 17.915], [9.642, 3.3, 15.875], [7.924, 6.579, 16.396], [6.042, 9.195, 17.121], [0.582, 5.355, 14.436], [3.555, 8.874, 13.529], [7.43, 3.899, 15.572], [8.428, 7.15, 14.71], [2.368, 4.99, 15.012], [3.584, 5.563, 13.603], [10.22, 3.86, 14.151], [0.74, 6.475, 17.39], [2.136, 0.708, 17.741], [0.547, 2.231, 16.302], [4.323, 0.129, 18.832], [8.465, 1.664, 15.819], [6.569, 5.491, 15.856], [3.676, 4.788, 16.577], [4.22, 0.359, 16.118], [10.489, 5.031, 16.307], [1.729, 5.52, 12.759], [6.332, 2.361, 15.249], [6.218, 1.783, 17.252], [0.213, 7.29, 15.586], [7.525, 2.633, 19.33], [3.746, 7.219, 12.881], [9.124, 0.938, 13.201], [4.128, 8.05, 19.115], [0.718, 9.864, 19.639], [1.602, 8.589, 17.205], [10.324, 9.929, 15.461], [4.628, 2.923, 15.788], [7.972, 1.582, 17.732], [2.462, 6.018, 17.41], [4.048, 1.745, 17.292]]}, "structure_after_r2SCAN": {"cell_angstrom": [10.5, 10.5, 30.0], "elements": "Si Si O O O Si O Si Si O O Si O O Si O O O O O O Si O O Si Si Si Si O O O Si O O O O Si O Si O O O O O Si O O O Si O O Si O Si O O Si O O O Si O Si O O O O O Si O Si O Hf O Hf O O O O O O O O O Hf Hf Hf Hf O O O O O O O Hf Hf Hf O O O O O Hf Hf O O O O Hf O Hf O O O Hf O Hf Hf O Hf O O Hf O O O O Hf Hf Hf O Hf O O O O O Hf O Hf O O O Ti O Ti O O Ti Ti O Ti O Ti O Ti O O O O Ti Ti O O O Ti O O O O O O O O O O Ti O Ti", "tags": "110100111011100001001011010000100110001000000011011111000101111100111011111111111121212121222112112221222221222212122122121212212121112121111222111111111111111111111111111111111111", "positions_angstrom": [[9.232, 6.487, 11.636], [5.733, 7.554, 9.48], [6.332, 1.3, 5.166], [4.188, 4.514, 12.458], [5.314, 8.679, 8.374], [4.929, 1.329, 6.02], [4.509, 2.031, 11.57], [7.675, 4.024, 10.509], [0.542, 1.815, 17.621], [9.841, 3.925, 6.893], [6.09, 3.899, 10.774], [5.366, 10.252, 15.749], [0.969, 3.525, 11.382], [1.359, 10.039, 5.413], [8.41, 9.022, 7.36], [3.289, 8.158, 5.593], [5.456, 6.79, 6.389], [8.092, 5.406, 11.266], [3.045, 9.826, 7.606], [9.927, 9.384, 6.931], [4.519, 6.622, 9.982], [8.284, 3.799, 7.355], [2.313, 1.505, 10.274], [6.496, 0.703, 14.983], [10.483, 0.13, 6.058], [0.832, 9.15, 15.664], [7.74, 1.018, 5.94], [6.879, 6.454, 7.084], [4.402, 2.863, 6.1], [0.426, 1.409, 6.928], [10.331, 1.175, 10.834], [3.821, 6.833, 6.372], [3.861, 0.31, 5.33], [6.115, 2.986, 13.37], [6.985, 6.578, 13.994], [8.003, 7.577, 6.755], [0.567, 2.962, 7.319], [3.082, 6.84, 7.85], [0.914, 2.277, 10.349], [7.867, 2.301, 6.927], [8.279, 9.181, 8.952], [9.19, 0.723, 5.187], [6.716, 6.516, 8.703], [3.444, 5.372, 5.746], [4.472, 10.071, 8.379], [1.948, 3.514, 6.745], [3.223, 10.384, 12.239], [4.348, 10.481, 9.912], [2.856, 9.693, 5.976], [0.434, 5.443, 18.903], [8.319, 2.727, 11.226], [3.478, 5.807, 9.043], [6.454, 8.347, 10.683], [8.901, 1.277, 11.574], [8.104, 3.951, 8.947], [0.556, 2.949, 8.938], [3.469, 4.04, 6.695], [8.021, 9.199, 14.237], [7.447, 10.14, 6.722], [9.611, 6.596, 13.248], [5.248, 3.36, 12.052], [1.93, 9.242, 14.499], [1.266, 5.103, 11.202], [-0.005, 5.99, 10.774], [3.98, 4.497, 8.2], [5.157, 0.792, 7.554], [2.326, 5.331, 10.029], [7.96, 10.531, 11.13], [3.583, 0.86, 11.02], [7.414, 4.981, 6.659], [7.916, 9.043, 10.514], [8.926, 8.022, 11.246], [7.481, 7.117, 20.606], [2.717, 3.782, 17.325], [7.437, 1.754, 20.726], [3.906, 5.568, 19.288], [7.464, 0.544, 18.899], [7.532, 5.624, 19.132], [7.506, 8.499, 19.135], [9.168, 0.684, 20.824], [4.2, 3.073, 19.038], [9.297, 3.208, 21.051], [2.239, 10.198, 24.731], [5.735, 6.006, 20.83], [2.237, 3.514, 23.205], [2.243, 4.432, 19.384], [5.736, 8.762, 23.211], [9.182, 9.754, 19.321], [3.987, 7.359, 22.725], [5.734, 3.253, 21.092], [9.238, 10.194, 24.736], [7.487, 9.881, 22.918], [2.236, 2.138, 24.678], [9.27, 8.538, 21.059], [4.645, 5.972, 14.997], [3.989, 0.848, 24.302], [2.453, 9.906, 18.918], [9.162, 4.47, 19.475], [2.237, 7.388, 24.68], [0.487, 9.881, 22.915], [0.49, 7.36, 22.724], [4.849, 9.198, 14.629], [0.487, 4.631, 22.912], [5.737, 3.514, 23.205], [7.488, 0.847, 24.304], [2.235, 4.946, 24.732], [7.486, 7.361, 22.724], [10.33, 7.883, 18.736], [3.986, 2.11, 22.721], [7.488, 6.098, 24.304], [0.49, 2.109, 22.72], [9.238, 3.513, 23.205], [9.269, 5.973, 20.894], [5.739, 4.942, 24.734], [5.772, 0.609, 20.792], [3.987, 6.098, 24.306], [7.489, 2.109, 22.721], [5.756, 9.653, 19.141], [0.488, 6.097, 24.303], [9.238, 7.384, 24.678], [0.591, 1.558, 20.726], [3.988, 4.632, 22.917], [2.16, 8.458, 20.902], [9.238, 8.763, 23.209], [2.471, 0.688, 20.678], [3.99, 9.884, 22.914], [9.237, 2.133, 24.674], [2.239, 3.205, 21.011], [2.238, 8.764, 23.208], [4.135, 1.799, 20.608], [0.488, 0.848, 24.301], [5.705, 8.477, 21.007], [3.895, 7.157, 20.601], [0.59, 2.768, 19.012], [5.737, 10.192, 24.739], [8.942, 3.646, 17.566], [9.238, 4.944, 24.732], [2.083, 5.935, 20.808], [5.729, 4.628, 19.36], [5.381, 5.323, 17.282], [0.439, 7.115, 20.599], [5.738, 2.132, 24.672], [7.488, 4.632, 22.915], [5.735, 7.383, 24.68], [8.576, 0.35, 14.689], [9.64, 0.965, 17.868], [9.516, 3.644, 15.77], [7.82, 6.963, 16.264], [5.901, 9.569, 17.09], [0.503, 5.634, 14.368], [3.437, 9.124, 13.516], [7.308, 4.252, 15.47], [8.362, 7.468, 14.584], [2.308, 5.347, 14.947], [3.496, 5.808, 13.492], [10.165, 4.125, 14.067], [0.616, 6.847, 17.323], [2.019, 1.125, 17.675], [0.424, 2.599, 16.213], [4.21, 0.584, 18.771], [8.322, 2.026, 15.749], [6.468, 5.856, 15.725], [3.593, 5.192, 16.48], [4.101, 0.749, 16.05], [10.362, 5.386, 16.189], [1.658, 5.663, 12.674], [6.223, 2.696, 15.174], [6.084, 2.18, 17.181], [0.111, 7.647, 15.515], [7.401, 3.094, 19.238], [3.598, 7.478, 12.822], [9.065, 1.156, 13.184], [3.995, 8.501, 19.048], [0.59, 10.317, 19.58], [1.493, 8.984, 17.147], [10.164, 10.26, 15.479], [4.523, 3.313, 15.706], [7.84, 2.016, 17.664], [2.343, 6.409, 17.311], [3.941, 2.16, 17.216]]}, "run_times": ["melt and quench of 2 cells with the learned potential PET-MAD, 64 runs (180 atoms): 2,387 to 5,662 s each on 4 vCPUs (AMD EPYC, Intel Xeon).", "r²SCAN relaxation, 128 runs (180 atoms): 97 to 650 s each on 16 vCPUs (AMD EPYC, Intel Xeon).", "HSE06 single point, 4 runs (180 atoms): 464 to 600 s each on 16 vCPUs (AMD EPYC)."]}